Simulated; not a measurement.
{"formula": "Mo2As3P", "space_group": "Cm", "property": "orbital make-up of the electronic states", "method": {"name": "r²SCAN, with Löwdin's projections of the states", "program": "our DFT code", "known_error": "In our tests on 61 crystals, our DFT code and VASP agreed within 0.05 eV on a centre and 1 point on a share nine times in ten, but another choice of orbitals often changes a share by 10 to 60% of itself, and typically moves a centre by 0.1 eV, or by 0.3 for an early metal's d and 0.7 for a metal's p."}, "notes": ["Our DFT code projects the states on free atoms' orbitals, made orthogonal by Löwdin's method, and our own script averages over energy, so counts and shares are approximate.", "A shell's centre is the mean energy of the middle 80% of its filled states, over all its element's atoms, and its marks are the means around their 10% and 90% points. Its count includes its share of the bonds, so a formally empty shell has one too.", "Energies are from the Fermi level, and states are counted down to −17 eV. A shell may have gaps between its marks, so its centre is a mean and needn't be a level. Weight in a distant band can pull a mark far out, and the centre too.", "Densities of states are of both spins, and are converged to about 5%, except beside narrow peaks and in dips. Those at the Fermi level are averaged over about 0.1 eV, so beside a steep edge they take in its tail.", "The rest of the states lies in shells that aren't named, such as most elements' outer s, or in no orbital, as between the atoms. Most metals' empty p shells aren't projected on, so their neighbours' counts and shares take in part of that weight."], "structure": {"cell": {"a": 8.931, "b": 3.292, "c": 7.675, "beta": 119.76}, "sites": [["Mo", "2a", 0, 0, 0], ["Mo", "2a", 0.3173, 0, 0.417], ["As", "2a", 0.0281, 0, 0.6832], ["As", "2a", 0.5628, 0, 0.3165], ["As", "2a", 0.7567, 0, 0.1045], ["P", "2a", 0.3127, 0, 0.7395]], "relaxed_in": "r²SCAN", "starting_structure": "a calculated one from the Materials Project"}, "values": {"filled_shells": {"Mo 4d": {"electrons_per_atom": 5.4, "centre_eV": -3.18, "lower_mark_eV": -7.9, "upper_mark_eV": -0.8}, "As 4s": {"electrons_per_atom": 1.6, "centre_eV": -11.75, "lower_mark_eV": -14.0, "upper_mark_eV": -6.1}, "As 4p": {"electrons_per_atom": 3.3, "centre_eV": -4.33, "lower_mark_eV": -8.4, "upper_mark_eV": -2.0}, "P 3p": {"electrons_per_atom": 3.4, "centre_eV": -4.51, "lower_mark_eV": -9.0, "upper_mark_eV": -2.1}}, "states_at_the_fermi_level_per_eV_per_atom": 0.26, "mean_states_per_eV_per_atom_in_ranges_from_the_fermi_level": {"−1.5 to 0 eV": 0.28, "−0.3 to 0 eV": 0.25, "0 to 0.3 eV": 0.31, "0 to 1.5 eV": 0.53}, "shares_at_the_fermi_level_percent": {"Mo 4d": 63, "As 4p": 21, "P 3p": 7, "As 4s": 4, "the rest": 5}, "states_at_the_fermi_level_per_eV_per_atom_of_its_element": {"Mo 4d": 0.49, "As 4s": 0.023, "As 4p": 0.11, "P 3p": 0.1}}, "ground_state": {"method": "r²SCAN", "program": "our DFT code", "energy_above_hull_meV_per_atom": 39, "magnetic_order": "none"}, "notes_on_the_results": {"notes": ["Within 1.5 eV of the Fermi level the density of states, per eV and atom and averaged over about 0.1 eV, is highest (0.85) at +1.30 eV. Within 1.5 eV of the Fermi level it is lowest (0.099) at −1.05 eV."]}, "run_times": {"this_property": ["Our DFT code, r²SCAN single point with density of states (6 atoms, 12×12×12 k-mesh, 22×22×22 k-mesh for the density of states): 92 s on 16 vCPUs (AMD EPYC)."]}}